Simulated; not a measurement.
{"formula": "BaLaAuTeSe2", "space_group": "Cmcm", "property": "point defect", "of": {"defect": "Er on La's site"}, "method": {"name": "HSE06 supercell at one k-point, with the atoms held where r²SCAN+rVV10 left them after a search in PBEsol, and corrected for its size, with the 4f electrons of Er held in the core, as many as Er³⁺ has", "program": "VASP 6.6.1, with our DFT code for the band gap and the permittivities, and pydefect 0.10.1 for the correction", "known_error": "This sort of defect wasn't checked systematically, but donors' levels deeper than 0.1 eV were 0.3 eV from measured ones on average, and anion vacancies' 0.5 eV; any level at which the 4f shell of Er gains or loses an electron is missing, and so is any charge that needs one."}, "notes": ["Charges from +2 to −2 were calculated, in a supercell of 48 atoms whose images lie 9.8 Å apart. There, at one mean-value k-point, away from Γ, VASP relaxed 15 defect structures with PBEsol, and then, with r²SCAN+rVV10, the best at each charge that the defect held. A relaxation stops, often at its first step in the second functional, once it is predicted to gain under 4 meV more in the first or 8 meV in the second, and that gain is counted. One that runs out of steps may have up to 50 meV left. The size correction (after Kumagai and Oba) uses a static permittivity of 12.3 to 19.6 by axis.", "An electron that might trap itself beside it wasn't sought. Only the nearest neighbours are listed, so longer bonds may be left out.", "The remaining notes are on the crystal's structure and ground state.", "The gap in r²SCAN+rVV10 is typically 20 to 30% too narrow, by our tests."], "caution": "Some of these results are doubtful; see the notes after them.", "values": {"host_band_gap_eV": 1.76, "stable_charges": [0], "transition_levels": []}, "structure": {"cell": {"a": 4.371, "b": 14.642, "c": 11.563}, "sites": [["Ba", "4c", 0, 0.2272, 0.25], ["La", "4a", 0, 0, 0], ["Au", "4c", 0, 0.5272, 0.25], ["Te", "4c", 0, 0.9084, 0.25], ["Se", "8f", 0, 0.3656, 0.5664]], "relaxed_in": "r²SCAN+rVV10", "starting_structure": "a calculated one from the Open Quantum Materials Database"}, "ground_state": {"method": "r²SCAN+rVV10", "program": "our DFT code", "energy_above_hull_meV_per_atom": 62, "magnetic_order": "none"}, "notes_on_the_results": {"notes": ["VASP then ran HSE06 on one of the defect's structures and on the perfect cell, with the atoms held. Those are the states that were stable in r²SCAN or might become so, and the hybrid hasn't tested any other charge. The valence-band top is the perfect cell's highest level, moved by r²SCAN's step from its k-point to the true top, and the gap of 1.8 eV is HSE06's by our DFT code. These values leave out spin–orbit coupling, which narrows the ground state's gap by 0.08 eV.", "The defect is neutral at every Fermi level, with no level found in the gap. No positive state was found to be stable in the gap. No negative state was found to be stable in the gap.", "Counting from the valence-band top, the study from r²SCAN+rVV10's energies, in the same gap, has no level in the gap.", "At a charge of 0, it has 4 Se at 2.90 Å, 2 Te at 3.05 Å and 4 Au at 3.66 to 3.72 Å, where La had 4 Se at 3.04 Å, 2 Te at 3.19 Å and 4 Au at 3.65 Å.", "The 4f electrons of Er are held in the core, so any band edge, level or trapping that they would bring is left out. Much of the conduction-band bottom lies on La, whose 4f levels r²SCAN+rVV10 misplaces, so the defect's levels are less sure than usual."]}, "run_times": {"this_property": ["Our DFT code, r²SCAN single point, 2 runs (12 atoms): 12 s (24 k-points) and 22 s (120 k-points) on 4 vCPUs (AMD EPYC).", "Our DFT code, r²SCAN single point with band energies (12 atoms, 24 k-points, bands at 57 k-points): 11 s on 16 vCPUs (AMD EPYC).", "Our DFT code, r²SCAN single point with band energies (12 atoms, 24 k-points, bands at 12 k-points): 21 s on 4 vCPUs (AMD EPYC).", "Our DFT code, HSE06 single point with band energies (12 atoms, 48 k-points, bands at 1 k-point): 3.9 min on 16 vCPUs (AMD EPYC).", "Our DFT code, r²SCAN single point with band energies (12 atoms, 81 k-points, bands at 4 k-points): 19 s on 4 vCPUs (AMD EPYC).", "Our DFT code, r²SCAN DFPT Γ-point phonons, permittivity and Born charges with their ground state (12 atoms, 80 k-points, further k-points of its own for the field's response): 1.8 min on 16 vCPUs (AMD EPYC).", "pydefect, finite-size charge corrections, 13 runs: 2 to 4 s each on 4 vCPUs (Intel Xeon), summing to 29 s.", "Its runs, timed or not, include those on the perfect crystal, and the semilocal search for the defect's structures."]}}